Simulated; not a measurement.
{"formula": "TlSnAsSe3", "space_group": "P2_1/m", "property": "orbital make-up of the electronic states", "method": {"name": "r²SCAN+rVV10, with Löwdin's projections of the states", "program": "our DFT code", "known_error": "In our tests on 61 crystals, our DFT code and VASP agreed within 0.05 eV on a centre and 1 point on a share nine times in ten, but another choice of orbitals often changes a share by 10 to 60% of itself, and typically moves a centre by 0.1 eV, or by 0.3 for an early metal's d and 0.7 for a metal's p."}, "notes": ["Our DFT code projects the states on free atoms' orbitals, made orthogonal by Löwdin's method, and our own script averages over energy, so counts and shares are approximate.", "A shell's centre is the mean energy of the middle 80% of its filled states, over all its element's atoms, and its marks are the means around their 10% and 90% points. Its count includes its share of the bonds, so a formally empty shell has one too.", "Energies are from the valence-band top, and states are counted down to −17 eV. A shell may have gaps between its marks, so its centre is a mean and needn't be a level. Weight in a distant band can pull a mark far out, and the centre too.", "The shares of the highest filled and the lowest empty state are means over any states that are degenerate with them. Those within 0.3 eV can differ, since a flatter band nearby can outweigh that state.", "The rest of the states lies in shells that aren't named, such as most elements' outer s, or in no orbital, as between the atoms.", "These states are calculated without spin–orbit coupling, which would split Se 4p, Sn 5p and Tl 6p, and could mix or swap the make-up of the band edges.", "The remaining notes are on the crystal's structure and ground state.", "The ground state's two gaps alone don't show whether spin–orbit coupling has inverted the bands.", "With spin–orbit coupling a gap in r²SCAN+rVV10 is usually too narrow, unless the bands are inverted, so it needn't be nearer the real one than the gap without."], "caution": "The crystal's structure or ground state is in some doubt; see the notes after the results.", "structure": {"cell": {"a": 8.067, "b": 4.004, "c": 9.809, "beta": 95.61}, "sites": [["Tl", "2e", 0.0891, 0.25, 0.1624], ["Sn", "2e", 0.7522, 0.25, 0.4928], ["As", "2e", 0.434, 0.25, 0.8386], ["Se", "2e", 0.1273, 0.25, 0.6633], ["Se", "2e", 0.4561, 0.25, 0.3138], ["Se", "2e", 0.6969, 0.25, 0.0087]], "relaxed_in": "r²SCAN+rVV10", "starting_structure": "a calculated one from the Alexandria database"}, "values": {"filled_shells": {"Tl 6s": {"electrons_per_atom": 1.9, "centre_eV": -5.23, "lower_mark_eV": -7.0, "upper_mark_eV": -1.6}, "Tl 6p": {"electrons_per_atom": 1.1, "centre_eV": null, "lower_mark_eV": null, "upper_mark_eV": -1.2}, "Sn 5s": {"electrons_per_atom": 1.8, "centre_eV": -5.95, "lower_mark_eV": -9.2, "upper_mark_eV": -0.8}, "Sn 5p": {"electrons_per_atom": 1.8, "centre_eV": null, "lower_mark_eV": null, "upper_mark_eV": -1.3}, "As 4s": {"electrons_per_atom": 1.9, "centre_eV": -10.39, "lower_mark_eV": -14.7, "upper_mark_eV": -1.9}, "As 4p": {"electrons_per_atom": 2.7, "centre_eV": null, "lower_mark_eV": null, "upper_mark_eV": -2.3}, "Se 4p": {"electrons_per_atom": 4.4, "centre_eV": -3.02, "lower_mark_eV": -6.5, "upper_mark_eV": -1.0}}, "shares_within_0.3_eV_of_the_valence_band_top_percent": {"Se 4p": 58, "Sn 5s": 13, "Sn 5p": 7, "As 4p": 7, "Tl 6s": 5, "As 4s": 3, "Tl 6p": 2, "the rest": 5}, "shares_within_0.3_eV_of_the_conduction_band_bottom_percent": {"Tl 6p": 37, "Sn 5p": 17, "As 4p": 17, "Se 4p": 10, "Sn 5s": 2, "Tl 6s": 1, "the rest": 15}, "shares_of_the_highest_filled_state_percent": {"Se 4p": 63, "Sn 5s": 15, "Tl 6s": 6, "Sn 5p": 5, "As 4p": 3, "As 4s": 3, "Tl 6p": 1, "the rest": 4}, "shares_of_the_lowest_empty_state_percent": {"Tl 6p": 46, "Sn 5p": 18, "As 4p": 12, "Se 4p": 5, "Sn 5s": 2, "the rest": 17}}, "ground_state": {"method": "r²SCAN+rVV10", "program": "our DFT code", "energy_above_hull_meV_per_atom": 60, "magnetic_order": "none"}, "notes_on_the_results": {"notes": ["Part of Tl 6p lies far down, among the s bands, which pull its lower mark down to −13.8 eV, and can pull its centre too, which comes out at −5.12 eV, so neither is given as a value.", "Part of Sn 5p lies far down, among the s bands, which pull its lower mark down to −12.4 eV, and can pull its centre too, which comes out at −4.00 eV, so neither is given as a value.", "Part of As 4p lies far down, among the s bands, which pull its lower mark down to −10.8 eV, and can pull its centre too, which comes out at −4.63 eV, so neither is given as a value.", "The remaining notes are on the crystal's structure and ground state.", "In r²SCAN+rVV10, a gap as narrow as this crystal's is often half the real one, or less."]}, "run_times": {"this_property": ["Our DFT code, r²SCAN+rVV10 single point with density of states (12 atoms, 84 k-points, 588-point k-mesh for the density of states): 18 s on 16 vCPUs (AMD EPYC)."]}}